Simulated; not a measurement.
{"subject": "Segregation of Cu in place of Al to the Σ7 (321)[-111] symmetric tilt boundary of RuAl (CsCl type)", "series": ["Guests in place of Al at the Σ7 (321)[-111] symmetric tilt boundary of RuAl (CsCl type), in which the guest changes", "Cu in place of Al at the grain boundaries of RuAl (CsCl type), in which the boundary changes"], "method": "Plane-wave PAW r²SCAN, at a cutoff of 450 eV, with no spin–orbit coupling, zero-point energy or entropy. The periodic cell has 180 sites and one guest for every 1.00 nm² of the boundary, 9.4 Å from its images. Its size is fixed, and its second boundary, whose atoms are held, is 12.2 Å away. The learned potential PET-MAD proposed forms at the boundary from 52 starts. r²SCAN relaxed 6 of those forms, mostly the likeliest to be lowest. The perfect crystal, in a cell of 128 sites, was searched likewise. Throughout, the perfect crystal included, the guest replaces one Al atom. It may prefer another sort of site, which isn't compared here. A guest beside a vacancy wasn't tried, and a large one may lie lower there. Relaxations ran to 0.015 eV/Å, looser than the program's default, on 4 k-points with a Gaussian smearing of 0.25 eV. Each energy is a single point on 23 k-points, at a smearing of 0.15 eV, with a search for lower electronic states, extrapolated to no smearing. In those the program solves a few k-points and interpolates to the rest, which isn't its default, and the search's trials take a coarser mesh. The other cells' meshes are about as dense. The other methods are such single points on r²SCAN's lowest structures, scaled to their own volume of RuAl: PBEsol (360 eV, lengths × 0.9975) and RPBE (360 eV, lengths × 1.0131). Neighbours are an element's atoms up to 1.25 times as far as its nearest. A segregation energy is a form's energy less that of the guest's lowest form in the perfect crystal, so a negative one means that the boundary binds it. Whether the guest would dissolve or precipitate isn't tested.", "known_errors": "In our tests on 6 cases in conducting compounds, twice the area moved the lowest segregation energy by 0.03 eV on average (3% of the mean size, and at most 0.05 eV), and the change in the work of separation by 0.02 eV on average (2% of the mean size, and at most 0.03 eV). Harder searches on other potentials found a form over 0.05 eV lower, in the bulk or at the boundary, in 1 of 20 random cases, and on the faces in 1 of 20. The wider cells were of NiAl, RuAl and TiN, the searches were in those, ZrN and TaN, and neither had a silicide or an antisite.", "lab_check": "Too few measurements could be compared to pass or fail our segregation energies in conducting compounds. Against the only one, a loosely measured free energy in NiAl, r²SCAN bound the guest too strongly, by 438% of the measured size.", "clean_boundary": {"method": "r²SCAN", "crystal": "CsCl type", "sigma": 7, "disorientation_deg": 38.21, "energy_J_m2": 1.542, "excess_volume_A": 0.24, "work_of_separation_J_m2": 3.82, "roomiest_hole_radius_A": 1.94, "roomiest_hole_radius_in_the_bulk_A": 1.67, "repeat_in_coincidence_cells": 1, "found_by": "A search of 764 trials on interatomic potentials, ranked by the learned PET-MAD, varied the grains' slide, the boundary's number of atoms and its repeat, at the crystal's composition. r²SCAN relaxed the lowest candidates, and this is the lowest of those that ended soundly, or the simplest that ties with it."}, "in_the_perfect_crystal": [{"form": "in place of Al", "r²SCAN": {"site_without_the_guest": {"neighbours": "8 Ru at a mean 2.58 Å and 6 Al at a mean 2.98 Å", "Voronoi_volume_A3": 13.3}, "guest_to_neighbours_A": {"Ru": [2.56, 2.56, 2.56, 2.56, 2.56, 2.56, 2.56, 2.56], "Al": [2.99, 2.99, 2.99, 2.99, 2.99, 2.99]}, "guest_Voronoi_volume_A3": 13.0, "largest_move_of_the_host_A": 0.02, "guest_Bader_charge_e": 0.07, "guest_Hirshfeld_moment_muB": 0.0}, "PBEsol": {"guest_Hirshfeld_moment_muB": 0.0}, "RPBE": {"guest_Hirshfeld_moment_muB": 0.0}}], "at_the_boundary": [{"form": "in place of Al, 1.3 Å from the plane", "such_places_per_nm2": 3.0, "r²SCAN": {"site_without_the_guest": {"neighbours": "7 Ru at a mean 2.57 Å and 6 Al at a mean 2.98 Å", "Voronoi_volume_A3": 13.7}, "guest_to_neighbours_A": {"Ru": [2.52, 2.55, 2.56, 2.58, 2.62, 2.62, 2.66], "Al": [2.6, 2.86, 2.93, 2.96, 3.03]}, "guest_Voronoi_volume_A3": 13.6, "largest_move_of_the_host_A": 0.07, "guest_Bader_charge_e": -0.09, "guest_Hirshfeld_moment_muB": 0.0, "segregation_energy_eV": -0.42}, "PBEsol": {"guest_Hirshfeld_moment_muB": 0.0}, "RPBE": {"guest_Hirshfeld_moment_muB": 0.0}}, {"form": "in place of Al, 1.5 Å from the plane", "such_places_per_nm2": 3.0, "r²SCAN": {"site_without_the_guest": {"neighbours": "7 Ru at a mean 2.58 Å and 6 Al at a mean 2.93 Å", "Voronoi_volume_A3": 13.6}, "guest_to_neighbours_A": {"Ru": [2.5, 2.52, 2.56, 2.57, 2.62, 2.68, 2.7], "Al": [2.6, 2.84, 2.85, 2.92, 3.04]}, "guest_Voronoi_volume_A3": 13.5, "largest_move_of_the_host_A": 0.26, "guest_Bader_charge_e": -0.09, "guest_Hirshfeld_moment_muB": 0.0, "segregation_energy_eV": -0.39}}, {"form": "in place of Al, 2.2 Å from the plane", "such_places_per_nm2": 3.0, "r²SCAN": {"site_without_the_guest": {"neighbours": "7 Ru at a mean 2.55 Å and 5 Al at a mean 2.89 Å", "Voronoi_volume_A3": 13.4}, "guest_to_neighbours_A": {"Ru": [2.46, 2.49, 2.54, 2.55, 2.61, 2.61, 2.67], "Al": [2.6, 2.67, 2.88, 3.05]}, "guest_Voronoi_volume_A3": 13.3, "largest_move_of_the_host_A": 0.05, "guest_Bader_charge_e": -0.09, "guest_Hirshfeld_moment_muB": 0.0, "segregation_energy_eV": -0.31}}, {"form": "in place of Al, on the plane (the tightest site)", "such_places_per_nm2": 3.0, "r²SCAN": {"site_without_the_guest": {"neighbours": "7 Ru at a mean 2.50 Å and 5 Al at a mean 2.90 Å", "Voronoi_volume_A3": 12.8}, "guest_to_neighbours_A": {"Ru": [2.43, 2.44, 2.5, 2.51, 2.52, 2.53, 2.55], "Al": [2.64, 2.83, 2.91, 2.95, 3.03]}, "guest_Voronoi_volume_A3": 12.7, "largest_move_of_the_host_A": 0.08, "guest_Bader_charge_e": -0.12, "guest_Hirshfeld_moment_muB": 0.0, "segregation_energy_eV": -0.26}}, {"form": "in place of Al, 0.3 Å from the plane (the roomiest site)", "such_places_per_nm2": 3.0, "r²SCAN": {"site_without_the_guest": {"neighbours": "8 Ru at a mean 2.71 Å and 6 Al at a mean 3.19 Å", "Voronoi_volume_A3": 15.3}, "guest_to_neighbours_A": {"Ru": [2.53, 2.59, 2.59, 2.59, 2.61, 2.85, 2.9, 3.0, 3.08], "Al": [2.96, 2.99, 3.01, 3.38, 3.39, 3.48, 3.6]}, "guest_Voronoi_volume_A3": 15.2, "largest_move_of_the_host_A": 0.16, "guest_Bader_charge_e": 0.09, "guest_Hirshfeld_moment_muB": 0.0, "segregation_energy_eV": -0.26}}, {"form": "in place of Al, 2.3 Å from the plane", "such_places_per_nm2": 3.0, "r²SCAN": {"site_without_the_guest": {"neighbours": "8 Ru at a mean 2.61 Å and 6 Al at a mean 2.98 Å", "Voronoi_volume_A3": 13.4}, "guest_to_neighbours_A": {"Ru": [2.48, 2.52, 2.55, 2.55, 2.6, 2.61, 2.67, 2.96], "Al": [2.66, 2.7, 2.89, 3.06, 3.24]}, "guest_Voronoi_volume_A3": 13.3, "largest_move_of_the_host_A": 0.19, "guest_Bader_charge_e": -0.03, "guest_Hirshfeld_moment_muB": 0.0, "segregation_energy_eV": -0.25}}], "lowest_form": {"segregation_energy_eV": {"r²SCAN": -0.42, "PBEsol": -0.41, "RPBE": -0.41}, "agreement": "The methods agree on the sign. In r²SCAN, PBEsol and RPBE the boundary binds the guest. They span 0.01 eV, or 2% of the largest."}, "cohesion": {"method": "The cell is parted at the weakest cut that was found for the clean boundary (others may be as weak) by 13 Å of vacuum, with a dipole correction, and relaxed. The change in the work of separation is the guest's energy on the faces less that in its lowest form at the boundary (Rice and Wang's measure), so a positive one strengthens it and a negative one embrittles it. This is ideal brittle parting, with no plasticity, and it matters only as far as the guest gathers there. r²SCAN relaxed 3 of the potential's forms on the faces.", "lab_check": "Too few measurements could be compared to pass or fail our changes to cohesion in conducting compounds. r²SCAN had the right sign for 0 of 2 guests that mechanical tests find to strengthen NiAl's boundaries, or for 2 of 2 with the guest left where the cut finds it. No other compound was checked.", "doubts": ["Some of these results are doubtful; see the notes after them."], "with_the_guest_in_its_lowest_form_on_or_just_under_either_face": {"form": "in place of Al, in the outermost plane of a face that ends in Al and Ru", "r²SCAN": {"site_without_the_guest": {"neighbours": "5 Ru at a mean 2.56 Å and 3 Al at a mean 2.93 Å"}, "guest_to_neighbours_A": {"Ru": [2.48, 2.56, 2.59, 2.61, 2.62], "Al": [2.81, 2.92, 3.21]}, "largest_move_of_the_host_A": 0.09, "guest_Bader_charge_e": -0.05, "guest_Hirshfeld_moment_muB": 0.11, "change_in_work_function_eV": -0.01, "segregation_energy_eV": -0.65}, "PBEsol": {"guest_Hirshfeld_moment_muB": 0.0}, "RPBE": {"guest_Hirshfeld_moment_muB": 0.06}, "change_in_work_of_separation_eV_per_guest": {"r²SCAN": -0.23, "PBEsol": -0.05, "RPBE": -0.22}, "at_this_coverage": {"r²SCAN": {"J_m2": -0.04, "percent_of_the_clean_work": -1.0}}, "agreement": "In r²SCAN and RPBE it lowers the work of separation of the boundary. In PBEsol the value is within 0.05 eV of zero. They span 0.18 eV, or 78% of the largest."}, "with_the_guest_left_where_that_cut_finds_it": "the same form", "notes_on_the_results": {"doubts": ["In r²SCAN, on the faces, the cell without the guest is magnetic, which may be an artefact."]}}, "structure": {"about": "The lowest form at the boundary, relaxed in r²SCAN, in Å, from the guest outwards. The boundary is normal to z.", "cell": [[8.611, -6.444, 0.0], [6.889, 6.444, 0.0], [0.0, 0.0, 24.395]], "atoms": "Cu 0.00 0.00 0.00; Ru 0.94 1.77 1.53; Ru -0.89 -2.07 -1.19; Ru 2.55 -0.03 0.06; Ru -2.58 -0.05 0.03; Al 0.03 -0.17 -2.60; Ru -0.90 -0.57 2.39; Ru -0.92 2.02 -1.39; Ru 0.64 -2.40 0.94; Al -1.65 1.74 1.56; Al 1.72 -2.03 -1.22; Al 1.68 1.97 -1.45; Al 1.67 -0.56 2.47; Al -1.96 -2.44 1.00; Ru -2.54 -0.18 -2.57; Ru 2.64 -0.17 -2.57; Al 3.22 -2.42 1.00; Al -0.22 4.02 0.99; Al -0.03 1.28 3.98; Al -3.43 -2.05 -1.23; Al 3.50 1.73 1.61; Al -3.48 1.98 -1.45; Al -3.51 -0.57 2.45; Ru 0.77 -2.59 -3.38; Al -0.12 -2.88 3.34; Ru 0.91 1.60 -4.08; Ru 0.85 4.38 -1.21; Al -0.04 -4.46 -1.45; Al -1.84 -2.59 -3.46; Al -1.66 1.61 -4.10; Ru 2.38 3.98 0.92; Ru -4.26 1.77 1.52; Al -1.70 4.41 -1.24; Ru 4.27 1.99 -1.33; Ru 4.29 -2.07 -1.19; Ru 2.53 1.28 4.00; Ru -0.96 3.55 3.28; Ru 4.26 -0.57 2.44; Ru -2.63 1.27 3.99; Ru -2.77 4.01 0.91; Ru -0.81 -4.67 1.54; Ru 0.78 -1.02 4.84; Ru 2.48 -2.89 3.28; Ru -0.88 -0.72 -4.95; Ru -2.69 -2.88 3.29; Al 5.13 -0.02 0.12; Al 1.61 3.57 3.33; Al -0.12 3.86 -3.47; Al -5.20 -0.03 0.12; Al -1.79 -1.02 4.82; Al 1.76 -4.70 1.58; Ru 2.54 -4.44 -1.34; Al 1.69 -0.73 -4.96; Al 3.33 -2.58 -3.46; Al 3.51 1.61 -4.11; Ru 2.49 3.85 -3.39; Ru -2.68 3.85 -3.39; Al -5.15 -0.18 -2.65; Al 5.19 -0.19 -2.65; Al 3.37 -1.02 4.84; Al -3.56 3.57 3.31; Al -3.47 -0.73 -4.97; Ru -4.25 1.60 -4.09; Ru -0.81 -4.84 -4.09; Ru -0.88 6.40 0.03; Ru -0.92 0.84 6.40; Ru 0.75 3.11 5.68; Al -0.05 -3.02 -5.80; Ru -6.08 -0.57 2.44; Al 1.79 -4.82 -4.11; Ru 0.81 -5.17 4.00; Ru 4.28 -0.71 -4.96; Al 0.01 1.13 -6.50; Ru -4.38 -1.02 4.84; Al 5.14 1.28 3.99; Al 1.67 0.82 6.39; Ru -0.97 -3.33 5.68; Al -5.20 1.28 3.98; Al -1.84 3.11 5.68; Al 1.60 -3.33 5.68; Ru -0.91 3.41 -5.79; Ru -0.82 6.28 -2.58; Al 1.67 3.42 -5.80; Ru 2.54 -3.03 -5.79; Ru -2.63 -3.03 -5.79; Ru -2.58 1.13 -6.51; Ru 2.58 1.13 -6.51; Al -0.07 5.42 4.84; Al 6.83 -0.57 2.46; Al 3.33 3.11 5.68; Al -3.50 0.82 6.39; Al -0.08 -1.46 7.23; Ru 0.84 -1.18 -7.35; Al -3.50 3.43 -5.80; Al -1.74 -1.18 -7.34; Ru 4.24 0.83 6.40; Ru 5.95 -1.02 4.84; Ru 2.49 -1.48 7.22; Ru -4.41 3.11 5.67; Ru -2.67 -1.48 7.22; Ru -6.05 -0.72 -4.97; Al 3.42 -1.18 -7.35; Al -5.15 1.13 -6.51; Al 5.18 1.13 -6.51; Ru 0.86 -5.32 -6.51; Al -0.17 2.64 8.08; Al 6.86 -0.73 -4.97; Al -0.06 -5.62 6.39; Ru -4.33 -1.18 -7.35; Ru 0.81 2.96 -8.19; Ru -0.95 4.96 7.22; Ru 0.84 0.40 8.81; Ru 2.42 2.65 8.10; Ru -6.09 0.83 6.40; Al -1.73 0.39 8.72; Al -1.79 2.95 -8.20; Ru -0.91 -3.48 -8.18; Al 5.08 -1.47 7.22; Ru -2.74 2.65 8.10; Ru -0.85 0.68 -8.90; Ru 0.70 -3.80 8.10; Al -0.03 5.26 -7.35; Al -5.25 -1.46 7.22; Al 1.66 -3.49 -8.20; Al 1.74 0.67 -8.88; Al -1.90 -3.81 8.08; Al 3.38 2.95 -8.20; Al 3.44 0.39 8.72; Al 3.27 -3.81 8.08; Al -3.42 0.67 -8.88; Ru 6.00 -1.18 -7.35; Ru -4.36 2.96 -8.19; Ru -4.33 0.40 8.81; Al -0.03 -1.65 -9.73; Ru -1.03 -2.01 9.62; Al 1.58 -2.00 9.55; Ru 4.32 0.68 -8.91; Ru 2.54 -1.65 -9.74; Ru -2.62 -1.65 -9.74; Al -3.58 -2.00 9.55; Al 0.02 -5.78 -8.88; Ru 0.69 4.43 9.62; Ru 4.14 -2.01 9.62; Ru 6.01 0.40 8.81; Al -1.86 4.45 9.55; Ru -6.01 0.68 -8.91; Al -0.12 2.49 -10.61; Ru -0.90 4.80 -9.74; Al -0.15 -0.15 10.96; Al 1.64 2.29 10.71; Ru -0.94 2.25 10.84; Al -6.89 0.39 8.72; Al 5.14 -1.65 -9.73; Al -5.19 -1.65 -9.73; Ru 2.46 2.46 -10.66; Ru -2.71 2.46 -10.66; Ru 2.46 -0.10 11.01; Al -1.60 0.20 -11.18; Ru 0.95 0.21 -11.29; Ru -2.70 -0.10 11.01; Ru 0.74 -3.98 -10.66; Al -1.84 -3.95 -10.60; Al -0.08 -4.15 10.71; Al -3.52 2.29 10.71; Al 3.57 0.20 -11.18; Al 3.33 -3.95 -10.60; Ru 4.23 2.25 10.84; Ru 2.51 -4.19 10.84; Al 5.01 -0.15 10.96; Ru -4.21 0.21 -11.29; Al -5.32 -0.15 10.96; Al 1.68 -2.19 -12.08; Ru -0.93 -2.15 -12.17; Al -3.48 -2.19 -12.08; Ru 6.12 0.21 -11.29; Al -1.76 4.25 -12.08; Ru 0.79 4.29 -12.17; Ru 4.24 -2.15 -12.17; Al -6.76 0.20 -11.18; Ru 7.63 -0.10 11.01"}, "run_times": ["relaxations with the learned potential PET-MAD, which propose the guest's sites, 3 runs (128 to 180 atoms): 74 to 333 s each on 16 vCPUs (AMD EPYC).", "r²SCAN relaxation, 10 runs (128 to 180 atoms): 93 to 1,218 s each on 8 vCPUs (AMD EPYC, Intel Xeon).", "r²SCAN single point, with a search for lower electronic states, in the DFT code, 8 runs (128 to 180 atoms): 162 to 1,702 s each on 16 vCPUs (AMD EPYC, AMD EPYC 9755, Intel Xeon).", "r²SCAN single point, with a search for lower electronic states, in the DFT code, 2 runs (128 to 180 atoms): 31 to 51 s each on one H200.", "PBEsol stresses of the perfect crystal, for its lattice, in the DFT code (2 atoms): 5 s on 16 vCPUs (AMD EPYC).", "PBEsol single point, with a search for lower electronic states, in the DFT code, 4 runs (128 to 180 atoms): 17 to 27 s each on one H200.", "RPBE stresses of the perfect crystal, for its lattice, in the DFT code (2 atoms): 5 s on 16 vCPUs (AMD EPYC).", "RPBE single point, with a search for lower electronic states, in the DFT code, 3 runs (128 to 180 atoms): 19 to 36 s each on one H200.", "RPBE single point, with a search for lower electronic states, in the DFT code, 2 runs (128 to 180 atoms): 21 to 36 s each on one H100.", "PBEsol single point, with a search for lower electronic states, in the DFT code (180 atoms): 1,345 s on 16 vCPUs (Intel Xeon).", "RPBE single point, with a search for lower electronic states, in the DFT code (180 atoms): 391 s on 16 vCPUs (AMD EPYC).", "r²SCAN relaxation (180 atoms): 804 s on 16 vCPUs (AMD EPYC).", "r²SCAN relaxation, 4 runs (180 atoms): 24 to 37 s each on one H100.", "r²SCAN single point, with a search for lower electronic states, in the DFT code (180 atoms): 46 s on one H100.", "PBEsol single point, with a search for lower electronic states, in the DFT code (180 atoms): 34 s on one H100."]}